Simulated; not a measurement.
{"formula": "Cs2EuNb6Br18", "space_group": "R-3", "property": "relaxed structure and formation energy", "method": {"name": "r²SCAN+rVV10", "program": "dft", "known_error": "On compounds with a large volume per atom in our tests, it missed measured formation enthalpies by 0.06 eV per atom and volumes by 1.7% on average. Its competing phases and elements may have used one too. Put on one zero, their energies agreed within 0.13 meV per atom in nine of ten, but about one magnetic run in fifty ended in another state."}, "notes": ["A learned potential took the relaxation's first steps, and DFT finished it. No distortion of lower symmetry was looked for, except any that an order of spins or orbitals brings, so the crystal may be unstable against one.", "The hull is built from a list of measured and predicted phases of these elements, in the same method. Most of those were relaxed by a learned potential and then loosely by DFT, which in a few left the potential's cell as it was.", "In our tests the cohesive energies of 22 transition metals missed by 0.4 eV per atom on average, and a compound carries its elements' errors in proportion.", "A label such as Br1 counts that element's sites, in the structure's order.", "Our list of phases has no other structure of this formula, so none was compared.", "r²SCAN can make the volume of a compound of divalent Eu 5% too small.", "r²SCAN+rVV10 can choose the wrong magnetic order, or give one to a crystal that really has none."], "caution": "Some of these results are doubtful; see the notes after them.", "values": {"formation_energy_eV_per_atom": -1.4, "energy_above_hull_meV_per_atom": 0, "cohesive_energy_eV_per_atom": 4.04, "band_gap_eV": 0.06, "gap_is_direct": true, "least_direct_gap_eV": 0.06, "density_g_per_cm3": 5.17, "volume_Å3_per_atom": 28.69, "magnetic_order": "ferromagnetic", "kind_of_order_is_decided_in_this_method": false, "net_moment_μB_per_formula_unit": 6.94, "dimensions_of_bonding": 3, "is_polar": false, "nearest_neighbours_Å": {"Nb–Br": 2.6, "Eu–Br": 2.98, "Cs–Br": 3.62}, "neighbours": {"Cs": "12 Br at 3.62 to 3.82 Å [CsBr₁₂ anticuboctahedron]", "Eu": "6 Br at 2.98 Å [EuBr₆ octahedron]", "Nb": "5 Br at 2.60 to 2.85 Å and 4 Nb (2 at 2.94 and 2 at 2.96 Å)", "Br1": "1 Nb at 2.85 Å, 1 Eu at 2.98 Å and 1 Cs at 3.62 Å", "Br2": "2 Nb at 2.61 and 2.62 Å (69° apart) and 2 Cs at 3.77 and 3.82 Å", "Br3": "2 Nb at 2.60 Å (69° apart) and 1 Cs at 3.78 Å"}, "lowest_mixture_of_other_formulas": [{"formula": "Nb3Br8", "space_group": "R-3m", "share_of_atoms": 0.56, "formation_energy_eV_per_atom": -1.123, "structure_is_from": "the Materials Project"}, {"formula": "Cs3Nb2Br9", "space_group": "P6_3/mmc", "share_of_atoms": 0.259, "formation_energy_eV_per_atom": -1.562, "structure_is_by_analogy": true}, {"formula": "CsEu2Br5", "space_group": "P2_1/c", "share_of_atoms": 0.148, "formation_energy_eV_per_atom": -2.291, "structure_is_by_analogy": true}, {"formula": "Nb", "share_of_atoms": 0.032}], "energy_above_that_mixture_meV_per_atom": -27}, "structure": {"cell": {"a": 9.905, "c": 27.345}, "sites": [["Cs", "6c", 0, 0, 0.2771], ["Eu", "3a", 0, 0, 0], ["Nb", "18f", 0.0336, 0.1867, 0.5438], ["Br", "18f", 0.0323, 0.2608, 0.9375], ["Br", "18f", 0.0409, 0.2293, 0.3917], ["Br", "18f", 0.0608, 0.2507, 0.1658]], "relaxed_in": "r²SCAN+rVV10", "before_relaxation": {"source": "a calculated one from the Open Quantum Materials Database", "space_group": "R-3", "cell": {"a": 9.995, "c": 27.601}, "sites": [["Cs", "6c", 0, 0, 0.2772], ["Eu", "3a", 0, 0, 0], ["Nb", "18f", 0.0327, 0.1857, 0.5438], ["Br", "18f", 0.0309, 0.2605, 0.9377], ["Br", "18f", 0.0396, 0.2278, 0.3923], ["Br", "18f", 0.0636, 0.2527, 0.1658]]}}, "notes_on_the_results": {"notes": ["Through its 6 Br, Eu shares corners with 6 Nb. Through its 5 Br, Nb shares corners with 1 Eu and 4 Nb (Nb–Br–Nb 69°). That count leaves out Cs.", "The formation energy is relative to bcc Cs, distorted bcc Eu (antiferromagnetic in r²SCAN+rVV10), bcc Nb and solid Br₂.", "The magnetic order is undecided, since the lowest states are too close to rank with confidence. The spins lie 9.9 Å or more apart and hardly couple, so they would be paramagnetic at all but the lowest temperatures.", "The band gap is direct, at the zone-boundary point k = (0, 0, 1.5). Both edges of the gap belong to the majority spin. r²SCAN puts europium's filled 4f states too high, so the real gap may be much wider than r²SCAN's. Here k is in the reciprocal axes of the conventional cell."]}, "run_times": {"relaxation_and_ground_state": ["The learned potential PET-OMat, first guess at the structure, which DFT may not use (27 atoms): 11 s on 4 vCPUs (AMD EPYC).", "r²SCAN+rVV10 single point, 20 runs (spin-polarised): from 13 s (27 atoms, 3×3×3 k-mesh, light settings) to 2.6 min (54 atoms, 64 k-points) on 16 vCPUs (AMD EPYC), summing to 15 min.", "r²SCAN+rVV10 relaxation (27 atoms, 4×4×4 k-mesh, spin-polarised, 6 steps): 68 s on 16 vCPUs (AMD EPYC).", "r²SCAN+rVV10 single point with band energies, 2 runs (27 atoms, 128 k-points, spin-polarised): 79 s (bands at 68 k-points) and 79 s (bands at 36 k-points) on 16 vCPUs (AMD EPYC).", "Together these used 5.1 vCPU-hours."]}}